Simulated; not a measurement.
{"formula": "SmIr3B2", "space_group": "P6/mmm", "property": "surface energy and work function", "of": {"face": "(0 0 0 1)", "termination": "half a plane of SmB2, with 3 Ir at 1.56 Å beneath it as cut"}, "method": {"name": "r²SCAN on a slab", "program": "our DFT code", "known_error": "In our r²SCAN tests, work functions were 0.2 eV too low on average and up to 0.7 (37 faces of 16 crystals), and five elements' mean surface energies within 21% of measurement; compounds' are untested."}, "notes": ["The surface stress is rough: in our test on one face of a metal, it went from 0.8 to 1.9 N/m with the mesh and the thickness.", "The cut leaves half of one plane on each side, and a face that ends in a whole plane can have very different values.", "The cut breaks 23.1 Ir–B (2.22 Å), 23.1 Sm–Ir (3.15 Å), 7.7 Sm–B (3.16 Å) and 3.8 Sm–Sm (3.13 Å) bonds per nm², for the two new faces together.", "The slab is bare and stoichiometric. A learned potential (PET-OMat) chose its cut and starting positions, from which r²SCAN relaxed it. A reconstruction may have been missed, and no other thickness was tried.", "The values leave out spin–orbit coupling.", "The remaining notes are on the crystal's structure and ground state.", "Sm is calculated as trivalent, with its 4f electrons held in the core, so their moment and levels are left out. Its PAW file is pslibrary's, regenerated with an added f projector that was set by agreement with VASP.", "The ground state's values with spin–orbit coupling are our DFT code's without it, plus the changes that VASP finds in r²SCAN, since our DFT code can't add it with our PAW files that hold 4f electrons in the core."], "structure": {"cell": {"a": 5.48, "c": 3.127}, "sites": [["Sm", "1a", 0, 0, 0], ["Ir", "3g", 0.5, 0, 0.5], ["B", "2c", "1/3", "2/3", 0]], "relaxed_in": "r²SCAN", "starting_structure": "a calculated one from the Materials Project", "slab": {"atoms": 60, "thickness_A": 15.6, "surface_cell": {"a": 5.48, "b": 9.49, "gamma": 90.0}}}, "values": {"surface_energy_J_per_m2": 2.17, "work_function_eV": 3.06, "tensile_surface_stress_averaged_over_directions_N_per_m": -1.3, "outer_atoms_move_out_from_slab_middle_A": {"Sm": 0.02, "B": -0.34}}, "ground_state": {"method": "r²SCAN", "program": "our DFT code", "energy_above_hull_meV_per_atom": 20, "magnetic_order_without_4f_moments": "none"}, "run_times": {"this_property": ["The learned potential PET-OMat, first guess at the structure, which DFT may not use (6 atoms): 8 s on 4 vCPUs (AMD EPYC).", "The learned potential PET-OMat, screening and relaxations of candidate slabs, 3 runs (at most 112 atoms): from 35 s (1 face) to 3.6 min (11 faces) on 16 vCPUs (AMD EPYC), summing to 5.0 min.", "Our DFT code, r²SCAN relaxation in a fixed cell (30 atoms, 49 k-points, cell with vacuum, 6 steps): 2.4 min on 4 vCPUs (Intel Xeon Platinum 8488C).", "Our DFT code, r²SCAN relaxation in a fixed cell, 3 runs (cell with vacuum): from 18 s (18 atoms, 84 k-points, 5 steps) to 3.0 min (60 atoms, 24 k-points, 8 steps) on 16 vCPUs (AMD EPYC), summing to 4.4 min.", "Our DFT code, r²SCAN single point, 3 runs: from 4 s (12 atoms, 1,350 k-points) to 6 s (60 atoms, 54 k-points, cell with vacuum) on one H100 GPU, summing to 16 s.", "Our DFT code, r²SCAN single point, 2 runs (6 atoms): 31 s (2,520 k-points) and 44 s (2,500 k-points) on 4 vCPUs.", "Our DFT code, r²SCAN single point, 3 runs: from 15 s (12 atoms, 1,260 k-points) to 60 s (60 atoms, 60 k-points, cell with vacuum) on 16 vCPUs (AMD EPYC), summing to 97 s.", "Together these used 3.2 vCPU-hours and 16 s of an H100.", "These runs were for 4 cuts of its faces together."]}}